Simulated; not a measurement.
{"formula": "Rb2CaHf3O8", "space_group": "R3m", "property": "orbital make-up of the electronic states", "method": {"name": "r²SCAN, with Löwdin's projections of the states", "program": "our DFT code", "known_error": "In our tests on 61 crystals, our DFT code and VASP agreed within 0.05 eV on a centre and 1 point on a share nine times in ten, but another choice of orbitals often changes a share by 10 to 60% of itself, and typically moves a centre by 0.1 eV, or by 0.3 for an early metal's d and 0.7 for a metal's p."}, "notes": ["Our DFT code projects the states on free atoms' orbitals, made orthogonal by Löwdin's method, and our own script averages over energy, so counts and shares are approximate.", "A shell's centre is the mean energy of the middle 80% of its filled states, over all its element's atoms, and its marks are the means around their 10% and 90% points. Its count includes its share of the bonds, so a formally empty shell has one too.", "What a shell has below the lowest energy that is counted, as in the 2s bands of N, O and F, is left out, so its count can be short.", "Energies are from the valence-band top, and states are counted down to −12 eV, or −17 for Rb 4p. A shell may have gaps between its marks, so its centre is a mean and needn't be a level. Weight in a distant band can pull a mark far out, and the centre too.", "The shares of the highest filled and the lowest empty state are means over any states that are degenerate with them. Those within 0.3 eV can differ, since a flatter band nearby can outweigh that state.", "The empty d shell of Ca is projected on for the shares, and not for the counts.", "The d shell of Ca is wide enough to take in part of the neighbours' states, so its weight in the filled states can be too high.", "These states are calculated without spin–orbit coupling, which would split Hf 5d and Rb 4p.", "The remaining notes are on the crystal's structure and ground state.", "The gap in r²SCAN is typically 20 to 30% too narrow, by our tests."], "caution": "Some of these results are doubtful; see the notes after them.", "structure": {"cell": {"a": 6.53, "c": 20.364}, "sites": [["Rb", "3a", 0, 0, 0], ["Rb", "3a", 0, 0, 0.3523], ["Ca", "3a", 0, 0, 0.5177], ["Hf", "9b", 0.1654, 0.8346, 0.8334], ["O", "3a", 0, 0, 0.2184], ["O", "3a", 0, 0, 0.7815], ["O", "9b", 0.1575, 0.8425, 0.1186], ["O", "9b", 0.1857, 0.8143, 0.5536]], "relaxed_in": "r²SCAN", "starting_structure": "a calculated one from the Alexandria database"}, "values": {"filled_shells": {"Rb 4p": {"electrons_per_atom": 6.0, "centre_eV": -9.2, "lower_mark_eV": -9.5, "upper_mark_eV": -8.9}, "Hf 5d": {"electrons_per_atom": 1.7, "centre_eV": -2.55, "lower_mark_eV": -3.5, "upper_mark_eV": -1.2}, "O 2p": {"electrons_per_atom": 5.1, "centre_eV": -1.54, "lower_mark_eV": -3.1, "upper_mark_eV": -0.2}}, "shares_within_0.3_eV_of_the_valence_band_top_percent": {"O 2p": 95, "Ca 3d": 1, "Hf 5d": 1, "the rest": 3}, "shares_within_0.3_eV_of_the_conduction_band_bottom_percent": {"Hf 5d": 10, "O 2p": 7, "the rest": 83}, "shares_of_the_highest_filled_state_percent": {"O 2p": 96, "Hf 5d": 1, "Ca 3d": 1, "the rest": 3}, "shares_of_the_lowest_empty_state_percent": {"Hf 5d": 8, "O 2p": 5, "the rest": 87}}, "ground_state": {"method": "r²SCAN", "program": "our DFT code", "energy_above_hull_meV_per_atom": 66, "magnetic_order": "none"}, "notes_on_the_results": {"notes": ["The highest energy at which Rb 4p holds most of the states is −8.81 eV, and the next band begins 4.90 eV above that.", "The rest of the states lies in shells that aren't named, such as most elements' outer s, or in no orbital, as between the atoms. At the conduction-band bottom it is so large that the named shells are a poor description. Most metals' empty p shells aren't projected on, so their neighbours' counts and shares take in part of that weight."]}, "run_times": {"this_property": ["Our DFT code, r²SCAN single point with density of states, 2 runs (14 atoms, 5×5×5 k-mesh, 10×10×10 k-mesh for the density of states): 56 to 74 s each on 16 vCPUs (Intel Xeon).", "Of these, the runs added for the analysis of the shells (methods run: r²SCAN) used 15 vCPU-minutes.", "Of these, the runs added for the analysis of the band edges (methods run: r²SCAN) used 20 vCPU-minutes.", "A calculation may also rest on runs that weren't added for it."]}}